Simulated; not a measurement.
{"formula": "C6H18N2O6P2", "space_group": "P2_1/c", "property": "spin–orbit splittings at the band edges", "method": {"name": "r²SCAN with spin–orbit coupling", "program": "dft", "known_error": "In our tests on 11 semiconductors with no atom heavier than tellurium, r²SCAN's split-off energies were typically 5% under the measured ones (in Carrier and Wei, arXiv:cond-mat/0403409), while its gaps are usually too narrow, and its spin splittings have had only one test against measurement (Sakano et al., arXiv:1205.3005)."}, "notes": ["The bands, and so the gap, were made self-consistent with spin–orbit coupling, with no atom moved.", "The crystal has an inversion, which with time reversal keeps every level twofold, so no band's spins are split.", "Coordinates of k are in the reciprocal axes of the conventional cell.", "The remaining notes are on the crystal's structure and ground state.", "In a crystal of molecules, the gap in r²SCAN+rVV10 was typically 35 to 45% narrower than by G₀W₀ in our tests."], "structure": {"cell": {"a": 6.909, "b": 10.386, "c": 8.485, "beta": 115.41}, "sites": [["C", "4e", 0.0694, 0.051, 0.0624], ["C", "4e", 0.1556, 0.5581, 0.2697], ["C", "4e", 0.2258, 0.1224, 0.3659], ["H", "4e", 0.0156, 0.148, 0.0134], ["H", "4e", 0.1085, 0.558, 0.7801], ["H", "4e", 0.1317, 0.5761, 0.1357], ["H", "4e", 0.1906, 0.2222, 0.3252], ["H", "4e", 0.2367, 0.04, 0.0877], ["H", "4e", 0.2215, 0.1081, 0.4914], ["H", "4e", 0.2502, 0.0299, 0.8158], ["H", "4e", 0.382, 0.0957, 0.374], ["H", "4e", 0.4532, 0.7293, 0.7331], ["P", "4e", 0.3123, 0.6919, 0.4058], ["O", "4e", 0.1684, 0.6922, 0.8735], ["O", "4e", 0.418, 0.6435, 0.5914], ["O", "4e", 0.4902, 0.7101, 0.3402], ["N", "4e", 0.0619, 0.0378, 0.2348]], "relaxed_in": "r²SCAN+rVV10", "starting_structure": "a measured one from the Crystallography Open Database"}, "values": {"r²SCAN_gap_without_the_coupling_eV": 6.34, "r²SCAN_gap_with_the_coupling_eV": 6.34, "valence_top_at": "near k = (0, 0.42, 0)", "conduction_bottom_at": "Γ", "valence_spin_splitting_meV": 0, "valence_spin_splitting_coefficient_α_eV_Å": 0, "conduction_spin_splitting_meV": 0, "conduction_spin_splitting_coefficient_α_eV_Å": 0}, "ground_state": {"method": "r²SCAN+rVV10", "program": "dft", "energy_above_hull_meV_per_atom": 126, "magnetic_order": "none"}, "notes_on_the_results": {"notes": ["Without the coupling, neither edge is a threefold level that lies clear of the other bands, so no split-off energy is given.", "The remaining notes are on the crystal's structure and ground state.", "Another structure of this formula, a measured one (COD 2103560) in space group P2_1/c too, made of separate C₂H₆P₂O₆ and C₄H₁₂N₂ groups, lies 37 meV per atom below the crystal."]}, "run_times": {"this_property": ["r²SCAN single point, 2 runs (68 atoms): 8 s (20 k-points) and 14 s (72 k-points) on 16 vCPUs (AMD EPYC).", "r²SCAN single point with band energies, 3 runs (68 atoms, 20 k-points): from 5 s (bands at 8 k-points) to 15 s (bands at 11 k-points) on 16 vCPUs, summing to 35 s.", "r²SCAN+SOC single point with band energies (68 atoms, 20 k-points, with a search for the band edges over many further k-points): 26 s on 16 vCPUs (AMD EPYC).", "Together these used 22 vCPU-minutes."]}}